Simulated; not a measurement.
{"reaction": "AlEt2Cl + HF → AlEtFCl + C2H6", "what": "Exchange of Et in chlorodiethylaluminium with HF, in the gas", "ligands": {"Et": "ethyl"}, "about": "Each species is calculated as one uncharged molecule in vacuum, in its lowest form found, whatever its form in a real solid, liquid or vapour. Molecules are chosen to fill series, and some have never been made.", "series": ["Exchange of Et in AlEt2Cl with a co-reactant, in the gas"], "method": {"program": "Our DFT code, in Gaussian basis sets, with all electrons and scalar relativity (X2C).", "structures": "Shapes, conformers and spins were searched with the learned potential OrbMol-v2. The lowest few of each spin were then relaxed in PBE0-D3(BJ), which also gave the harmonic vibrations. That used x2c-TZVPPall on C and H, and the energies' basis on other atoms.", "energies": "Single points on those structures, each with a search for lower electronic states, in x2c-TZVPPall (quadruple zeta from K on) with added diffuse functions, and with no counterpoise correction. Open shells are unrestricted, and so is a singlet where that lowers it. Each species has the spin that is lowest in ωB97M-V, which is the main method. ωB97M(2) is a double hybrid.", "CCSD(T)": "On restricted Hartree–Fock orbitals, in x2c-TZVPPall, plus MP2's change on going to x2c-QZVPPall with added diffuse functions. Hf to Hg instead have cc-pwCVTZ-PP and cc-pwCVQZ-PP, with core potentials. The valence is correlated, with any shells just under it, and the rest is frozen. It isn't extrapolated to a complete basis.", "ωB97M-V in PySCF": "A repeat in a second code, PySCF, on the same structures, in def2-TZVPPD, which has core potentials beyond Kr and otherwise no relativity.", "thermal_terms": "An ideal gas at 1 bar, of rigid rotors with PBE0-D3(BJ)'s unscaled harmonic vibrations. The entropy of modes under about 100 cm⁻¹ is damped by Grimme's formula. Only one conformer counts, so entropies and free energies of floppy molecules are rough. All the methods share these terms, and the spin–orbit shift.", "charges_and_bond_orders": "Intrinsic charges and spin populations come from our DFT code's own form of intrinsic atomic orbitals, and bond orders are Wiberg–Mayer indices in similar orbitals.", "spin_orbit_coupling": "Only degenerate radicals' first-order lowering is counted, from their PBE0 orbitals, or for a free atom from our DFT code's built-in PBE atom."}, "check_against_measurements": "On 30 measured exchange enthalpies (nearly all the mean, per ligand, of replacing all of a centre's halides, methyls or hydrides with HF or water), ωB97M-V is off by a mean of 5 kJ/mol (11%), and passes the marks that were set beforehand. Its changes between like molecules are 19% off, and 58 of the 58 clear ones have the right sign. The other methods' mean errors are PBE0-D3(BJ) 15% on 32, r²SCAN-D4 10% on 32, ωB97M(2) 9.7%, CCSD(T) 7.6%. Cases that the two ωB97M functionals were probably fitted to don't count for those.", "check_of_the_search": "Of 139 random reactions that were searched again, with 2.5 times the effort and other random starts, 0 of 263 species and 2 of 32 saddles came out over 4 kJ/mol lower. The largest fall in a barrier was 41 kJ/mol (13%). The reaction enthalpies moved by a mean of 0.1 kJ/mol (0.04%). That leaves out 1 whose repeat hadn't ended.", "products_less_reactants": {"enthalpy_at_298_K_kJ_per_mol": {"ωB97M-V": -187.9, "PBE0-D3(BJ)": -180.7, "r²SCAN-D4": -194.3, "ωB97M(2)": -189.2, "CCSD(T)": -192.0, "ωB97M-V in PySCF": -188.5}, "agreement": "The 6 values agree on its sign. They span 14 kJ/mol, or 7% of ωB97M-V's.", "its_parts_kJ_per_mol": {"ωB97M-V electronic energy": -193.0, "spin–orbit shift": 0.0, "PBE0-D3(BJ) zero-point energy": 9.1, "heating to 298 K": -4.0}, "PBE0-D3(BJ)_entropy_at_298_K_J_per_mol_K": 8, "ωB97M-V_Gibbs_energy_at_1_bar_kJ_per_mol": {"298 K": -190, "500 K": -193, "700 K": -194}, "D3(BJ)_dispersion's_part_of_PBE0's_value_kJ_per_mol": 6.3}, "barrier": {"path": "One step, in the reactant's spin, in which one molecule of the co-reactant binds to the centre, and passes a hydrogen to the leaving ligand's donor atom. No other mechanism was searched, and one may be faster. Any complex of the two reactants isn't calculated here. Where a Lewis acid meets a base such as NH3 or H2O, the barrier from their complex can be higher by 100 kJ/mol or more.", "search": "It's the lowest found in 24 tries with the learned potential OrbMol-v2, refined in PBE0-D3(BJ). Only the potential's own saddle, which lies close by, was followed downhill to both sides.", "check_against_measurements": "This kind of step is unchecked, as the check had no such case. A check on 9 measured activation energies (of β-hydride elimination from alkyls of B, Al and Ga, and of the decay of SiH4, Si2H6 and GeH4) missed its marks, as only 5 gave a saddle in PBE0. With ωB97M-V added for such saddles, 9 of the same cases give one, and ωB97M-V is off by a mean of 10 kJ/mol (6.3%), and most on Si2H6, whose saddle lies under its products. Its changes between like molecules are 83% off, and too few are clear for a verdict.", "notes": ["The saddle lies below the separate reactants, which first bind to each other."], "from_the_separate_reactants_to_the_saddle_without_tunnelling": {"enthalpy_at_298_K_kJ_per_mol": {"ωB97M-V": -21.8, "PBE0-D3(BJ)": -26.4, "r²SCAN-D4": -36.0, "ωB97M(2)": -16.6, "CCSD(T)": -16.5, "ωB97M-V in PySCF": -22.2}, "agreement": "The 6 values agree on its sign. They span 19 kJ/mol, or 89% of ωB97M-V's.", "its_parts_kJ_per_mol": {"ωB97M-V electronic energy": -18.8, "spin–orbit shift": 0.0, "PBE0-D3(BJ) zero-point energy": 2.6, "heating to 298 K": -5.6}, "PBE0-D3(BJ)_entropy_at_298_K_J_per_mol_K": -144, "ωB97M-V_Gibbs_energy_at_1_bar_kJ_per_mol": {"298 K": 21, "500 K": 50, "700 K": 80}, "D3(BJ)_dispersion's_part_of_PBE0's_value_kJ_per_mol": -7.0}, "saddle_in_PBE0-D3(BJ)": {"imaginary_wavenumber_cm⁻¹": 469, "breaking": [{"bond": "F–H", "length_Å": 1.036, "order": 0.5}, {"bond": "Al–C", "length_Å": 2.052, "order": 0.57}], "forming": [{"bond": "C–H", "length_Å": 1.639, "order": 0.21}, {"bond": "Al–F", "length_Å": 1.961, "order": 0.27}], "moving_hydrogen's_intrinsic_charge_e": 0.43, "centre's_intrinsic_charge_e": 1.14, "atoms_Å": "Al 0.000 0.000 0.000; C -1.014 -2.616 0.916; C -0.250 -1.368 1.360; H -2.012 -2.368 0.547; H -1.142 -3.328 1.736; H -0.498 -3.144 0.111; H 0.735 -1.648 1.751; H -0.761 -0.892 2.205; C 1.340 -1.913 -1.914; C 0.940 -0.445 -1.769; H 1.743 -2.314 -0.982; H 0.484 -2.537 -2.180; H 2.100 -2.059 -2.685; H 0.621 -0.056 -2.751; H 1.821 0.184 -1.580; Cl 0.325 2.007 0.584; F -1.537 0.030 -1.216; H -0.674 -0.159 -1.756"}}, "rates": {"method": "Transition-state theory for this one path, with no tunnelling or recrossing, for a free precursor molecule in 100 Pa of the co-reactant. It's capped where the step or its reverse would outrun the collisions of hard spheres 5 Å across. Where the two bind by over about 90 kJ/mol, most of the precursor can be held as their complex, and reacts more slowly than this. It's the forward rate alone, in the high-pressure limit, so a small molecule at a reactor's pressure can be far slower, and a surface far faster. The rates aren't checked against measurements, and an error of 10 kJ/mol changes one 8-fold at 300 °C. The methods share their entropies, whose error can be tenfold too, and isn't in the spread.", "200 °C": {"log10_of_the_rate_per_s": {"ωB97M-V": 4.9, "PBE0-D3(BJ)": 5.4, "r²SCAN-D4": 6.4, "ωB97M(2)": 4.3, "CCSD(T)": 4.3}, "spread_across_methods_in_powers_of_ten": 2.1, "in_ωB97M-V": {"set_by": "the saddle", "ΔH_kJ_per_mol": -23, "log10_of_the_prefactor_of_exp(−ΔH/RT)_per_s": 2.4}}, "300 °C": {"log10_of_the_rate_per_s": {"ωB97M-V": 4.5, "PBE0-D3(BJ)": 4.9, "r²SCAN-D4": 5.8, "ωB97M(2)": 4.0, "CCSD(T)": 4.0}, "spread_across_methods_in_powers_of_ten": 1.8, "in_ωB97M-V": {"set_by": "the saddle", "ΔH_kJ_per_mol": -23, "log10_of_the_prefactor_of_exp(−ΔH/RT)_per_s": 2.4}}, "400 °C": {"log10_of_the_rate_per_s": {"ωB97M-V": 4.3, "PBE0-D3(BJ)": 4.6, "r²SCAN-D4": 5.4, "ωB97M(2)": 3.9, "CCSD(T)": 3.9}, "spread_across_methods_in_powers_of_ten": 1.5, "in_ωB97M-V": {"set_by": "the saddle", "ΔH_kJ_per_mol": -23, "log10_of_the_prefactor_of_exp(−ΔH/RT)_per_s": 2.5}}}, "species": [{"species": "AlEt2Cl", "name": "chlorodiethylaluminium", "formula": "C4H10AlCl", "spin": "singlet", "starts_relaxed": {"by the learned potential": 32, "by DFT, until clearly higher": 3}, "in_PBE0-D3(BJ)": {"bonds_to_the_centre": [{"ligand": "Et", "count": 2, "distances_Å": {"Al–C": 1.952}, "bond_order": 0.82, "relaxed_force_constant_N_per_m": 226, "ligand's_intrinsic_charge_e": -0.35}, {"ligand": "Cl", "count": 1, "distances_Å": {"Al–Cl": 2.116}, "bond_order": 0.94, "relaxed_force_constant_N_per_m": 231, "ligand's_intrinsic_charge_e": -0.39}], "angles_degrees": {"C–Al–C": [125], "C–Al–Cl": [117, 118]}, "centre's_charge_e": {"intrinsic": 1.09, "Bader": 2.29}, "dipole_moment_D": 2.15, "highest_filled_level_eV": -7.33, "orbital_gap_eV": 6.66, "zero_point_energy_kJ_per_mol": 343.1, "entropy_at_298_K_J_per_mol_K": 403, "strongest_harmonic_infrared_bands_[cm⁻¹,km/mol]": [[629, 142], [650, 62], [3040, 85], [3105, 56], [3118, 48]], "atoms_Å": "Al 0.000 0.000 0.000; C -1.212 -0.624 2.640; C -1.010 -1.144 1.218; H -0.259 -0.453 3.144; H -1.787 -1.323 3.253; H -1.741 0.331 2.646; H -1.979 -1.345 0.743; H -0.510 -2.121 1.235; C 1.239 0.587 -2.637; C 0.426 -0.441 -1.853; H 0.726 1.549 -2.689; H 2.206 0.776 -2.167; H 1.431 0.261 -3.662; H 0.940 -1.410 -1.845; H -0.525 -0.645 -2.362; Cl 0.682 1.860 0.745"}}, {"species": "HF", "name": "hydrogen fluoride", "formula": "HF", "smiles": "F", "spin": "singlet"}, {"species": "AlEtFCl", "name": "chloro(ethyl)fluoroaluminium", "formula": "C2H5AlClF", "spin": "singlet", "starts_relaxed": {"by the learned potential": 24, "by DFT, until clearly higher": 3}, "in_PBE0-D3(BJ)": {"bonds_to_the_centre": [{"ligand": "Et", "count": 1, "distances_Å": {"Al–C": 1.936}, "bond_order": 0.83, "relaxed_force_constant_N_per_m": 238, "ligand's_intrinsic_charge_e": -0.34}, {"ligand": "F", "count": 1, "distances_Å": {"Al–F": 1.646}, "bond_order": 0.66, "relaxed_force_constant_N_per_m": 459, "ligand's_intrinsic_charge_e": -0.6}, {"ligand": "Cl", "count": 1, "distances_Å": {"Al–Cl": 2.09}, "bond_order": 0.96, "relaxed_force_constant_N_per_m": 259, "ligand's_intrinsic_charge_e": -0.38}], "angles_degrees": {"C–Al–Cl": [123], "C–Al–F": [121], "Cl–Al–F": [116]}, "centre's_charge_e": {"intrinsic": 1.31, "Bader": 2.39}, "dipole_moment_D": 2.32, "highest_filled_level_eV": -8.43, "orbital_gap_eV": 7.55, "zero_point_energy_kJ_per_mol": 180.9, "entropy_at_298_K_J_per_mol_K": 357, "strongest_harmonic_infrared_bands_[cm⁻¹,km/mol]": [[458, 25], [608, 38], [664, 146], [854, 140], [3045, 28]], "atoms_Å": "Al 0.000 0.000 0.000; C 1.854 -0.749 2.149; C 1.115 -1.285 0.925; H 2.523 0.074 1.889; H 2.459 -1.525 2.624; H 1.163 -0.365 2.902; H 0.477 -2.134 1.196; H 1.819 -1.692 0.190; F -0.818 -0.412 -1.367; Cl -0.236 1.967 0.665"}}, {"species": "C2H6", "name": "ethane", "formula": "C2H6", "smiles": "CC", "spin": "singlet"}], "run_times": ["search over shapes, conformers and spins, with the learned potential OrbMol-v2, 4 runs (2 to 16 atoms): 10 to 121 s each on 4 vCPUs (AMD EPYC, Intel Xeon).", "PBE0-D3(BJ) relaxations and vibrations, in our DFT code (16 atoms): 151 s on 8 vCPUs (Intel Xeon).", "single points in four functionals, with PBE0's charges and bond orders, in our DFT code, 2 runs (16 to 18 atoms): 56 to 82 s each on 8 vCPUs (AMD EPYC).", "PBE0-D3(BJ) relaxations and vibrations, in our DFT code, 3 runs (2 to 10 atoms): 4 to 76 s each on 4 vCPUs (AMD EPYC).", "single points in four functionals, with PBE0's charges and bond orders, in our DFT code, 3 runs (2 to 10 atoms): 9 to 45 s each on 4 vCPUs (AMD EPYC).", "CCSD(T) in a triple-zeta basis, and MP2 in a quadruple-zeta one, in our DFT code, 2 runs (16 to 18 atoms): 78 to 187 s each on 16 vCPUs (AMD EPYC).", "CCSD(T) in a triple-zeta basis, and MP2 in a quadruple-zeta one, in our DFT code, 2 runs (2 to 8 atoms): 3 to 8 s each on 4 vCPUs (AMD EPYC).", "CCSD(T) in a triple-zeta basis, and MP2 in a quadruple-zeta one, in our DFT code (10 atoms): 33 s on 8 vCPUs (AMD EPYC).", "search for the saddle point, with the learned potential OrbMol-v2 (18 atoms): 385 s on 4 vCPUs (AMD EPYC).", "PBE0-D3(BJ) saddle search and vibrations, in our DFT code (18 atoms): 82 s on 8 vCPUs (AMD EPYC)."]}